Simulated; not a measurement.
{"formula": "Tl5YBr8", "space_group": "P1", "property": "Bader charges", "method": {"name": "r²SCAN+rVV10, with Bader's analysis of the density", "program": "our DFT code", "known_error": "In our tests on over 100 crystals, our DFT code's and VASP's mean charges of an element differed by 0.01 e in the median, and by about 0.3 e at most, in perchlorates, where our DFT code's match a calculation with all the electrons."}, "notes": ["Sites are numbered by element in the order of the structure's list, and are given only where an element's atoms differ by 0.05 e or more.", "A Bader charge is not an oxidation state: in a salt it's usually smaller, and in an alloy it also counts how the atoms share the space.", "Our own script averages the atoms' charges, and gives any maximum of the density on a bond between two like atoms of a non-metal or metalloid to those atoms.", "The values leave out spin–orbit coupling.", "The remaining notes are on the crystal's structure and ground state.", "The gap of a halide in r²SCAN+rVV10 is typically 25 to 35% too narrow, by our tests.", "With spin–orbit coupling a gap in r²SCAN+rVV10 is usually too narrow, so it needn't be nearer the real one than the gap without."], "values": {"mean_charges_e": {"Tl": 0.68, "Y": 2.11, "Br": -0.69}, "charges_of_unlike_sites_e": {"Br1": -0.7, "Br2": -0.65, "Br3": -0.7, "Br4": -0.7, "Br5": -0.7, "Br6": -0.69, "Br7": -0.7, "Br8": -0.7}, "mean_basin_volumes_Å3": {"Tl": 31.3, "Y": 15.3, "Br": 35.0}}, "structure": {"cell": {"a": 8.168, "b": 8.042, "c": 8.466, "alpha": 108.27, "beta": 106.51, "gamma": 108.71}, "sites": [["Tl", "1a", 0, 0, 0], ["Tl", "1a", 0.1022, 0.233, 0.587], ["Tl", "1a", 0.2495, 0.7524, 0.4972], ["Tl", "1a", 0.4633, 0.8556, 0.0684], ["Tl", "1a", 0.5879, 0.4871, 0.3782], ["Y", "1a", 0.772, 0.3973, 0.9219], ["Br", "1a", 0.1752, 0.4766, 0.0836], ["Br", "1a", 0.3444, 0.0865, 0.3572], ["Br", "1a", 0.395, 0.156, 0.8777], ["Br", "1a", 0.5389, 0.5671, 0.7609], ["Br", "1a", 0.7241, 0.0411, 0.6656], ["Br", "1a", 0.8336, 0.2719, 0.2209], ["Br", "1a", 0.8567, 0.7417, 0.2284], ["Br", "1a", 0.9656, 0.5807, 0.7317]], "relaxed_in": "r²SCAN+rVV10", "starting_structure": "a calculated one from the Alexandria database"}, "ground_state": {"method": "r²SCAN+rVV10", "program": "our DFT code", "energy_above_hull_meV_per_atom": 36, "magnetic_order": "none"}, "run_times": {"this_property": ["Our DFT code, r²SCAN+rVV10 single point with Bader charges (14 atoms, 96 k-points): 34 s on 16 vCPUs (Intel Xeon)."]}}